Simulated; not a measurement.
{"formula": "AgTe", "space_group": "C2/m", "property": "Bader charges", "method": {"name": "r²SCAN+rVV10, with Bader's analysis of the density", "program": "our DFT code", "known_error": "In our tests on over 100 crystals, our DFT code's and VASP's mean charges of an element differed by 0.01 e in the median, and by about 0.3 e at most, in perchlorates, where our DFT code's match a calculation with all the electrons."}, "notes": ["A Bader charge is not an oxidation state: in a salt it's usually smaller, and in an alloy it also counts how the atoms share the space.", "Our own script averages the atoms' charges, and gives any maximum of the density on a bond between two like atoms of a non-metal or metalloid to those atoms.", "Electrons between the atoms, as in an electride, count as an atom's unless the density has a maximum there.", "The values leave out spin–orbit coupling."], "structure": {"cell": {"a": 8.87, "b": 3.121, "c": 8.619, "beta": 121.52}, "sites": [["Ag", "4i", 0.1896, 0, 0.0999], ["Te", "4i", 0.02, 0, 0.2974]], "relaxed_in": "r²SCAN+rVV10", "starting_structure": "a calculated one from the Alexandria database"}, "values": {"mean_charges_e": {"Ag": 0.13, "Te": -0.13}, "mean_basin_volumes_Å3": {"Ag": 19.1, "Te": 31.7}}, "ground_state": {"method": "r²SCAN+rVV10", "program": "our DFT code", "energy_above_hull_meV_per_atom": 30, "magnetic_order": "none"}, "notes_on_the_results": {"notes": ["The remaining notes are on the crystal's structure and ground state.", "Another structure of this formula, a measured one (COD 9003495) in space group Pnma, lies 22 meV per atom below the crystal."]}, "run_times": {"this_property": ["Our DFT code, r²SCAN+rVV10 single point with Bader charges (4 atoms, 2,400 k-points): 32 s on 16 vCPUs (Intel Xeon)."]}}